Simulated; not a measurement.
{"formula": "SrAg6O4", "space_group": "Pnna", "property": "large polarons", "method": {"name": "r²SCAN, by Fröhlich's model and Feynman's solution of it, from the band masses, the Born charges and the vibrations at Γ", "program": "dft", "known_error": "In our tests on six simple semiconductors and halides, the electrons' coupling lay within 20% of the value that follows from measurements in five (listed by Devreese, arXiv:cond-mat/0004497) and was half of it in CuCl (whose measured phonon we took from memory), and holes, edges of d or f bands and compounds of Pb, Bi or Po weren't tested."}, "notes": ["Masses are in electron masses, at the polar phonons' energy from each band edge, and α is the Fröhlich coupling. The model leaves out short-range forces, which can trap a carrier whatever its α.", "Here k is in the reciprocal vectors of the cell that is given.", "The remaining notes are on the crystal's structure and ground state.", "r²SCAN puts Cu's and Ag's filled d levels too high, so such a compound's gap is typically 0.8 to 1.5 eV too narrow, and can close."], "caution": "Some of these results are doubtful; see the notes after them.", "structure": {"cell": {"a": 6.497, "b": 12.459, "c": 8.937}, "sites": [["Ag", "4a", 0, 0, 0], ["Ag", "4d", 0.0933, 0.25, 0.25], ["Ag", "8e", 0.076, 0.739, 0.4604], ["Ag", "8e", 0.2076, 0.1212, 0.7355], ["Sr", "4c", 0.25, 0, 0.382], ["O", "8e", 0.0457, 0.6199, 0.917], ["O", "8e", 0.0923, 0.6033, 0.3268]], "relaxed_in": "r²SCAN", "starting_structure": "a measured one from the Crystallography Open Database"}, "values": {"electron_frohlich_coupling": null, "electron_polaron_binding_meV": null, "electron_polaron_mass_m_e": null, "hole_frohlich_coupling": null, "hole_polaron_binding_meV": null, "hole_polaron_mass_m_e": null, "mean_longitudinal_polar_phonon_meV": null}, "ground_state": {"method": "r²SCAN", "program": "dft", "energy_above_hull_meV_per_atom": 2, "magnetic_order": "none"}, "notes_on_the_results": {"notes": ["A polar vibration is so soft that the coupling depends on small errors in the forces. The lowest polar one lies at 20 cm⁻¹, and its kinetic energy is 79% Ag, 11% Sr and 10% O. Adding (2.5 meV)² to the square of each vibration's energy changes the coupling by more than our limit of 8%.", "ε∞ is 6.62 and ε₀ is 13.0, and 1/ε∞ − 1/ε₀, as a mean over directions, is 0.0736. The longitudinal polar modes that screen most lie between 3 and 65 meV. One mean stands for them only roughly. Of all this, only ε∞ counts as a value.", "Electrons, at Γ: the conductivity mass is 1.1, and α uses ⟨√m⟩² = 1.1. Summed over the polar modes, α is 2.28, and with a mean phonon of 21 meV the length √(ħ/2mω) is 12.7 Å. The polaron is bound by 48.9 meV, and its mass is 1.8. With the band's anisotropy, the coupling is taken to add to the polaron's mass as α = 2.51 would in a round band. None of these numbers for the electrons counts as a value, since they rest on that soft vibration.", "Holes, at a point near k = (0, 0, 0.31): the conductivity mass is 0.81, and α uses ⟨√m⟩² = 2.0. Summed over the polar modes, α is 3.08, and with a mean phonon of 20 meV the length √(ħ/2mω) is 9.7 Å. The polaron is bound by 65.7 meV, and its mass is 1.1. With the band's anisotropy, the coupling is taken to add to the polaron's mass as α = 1.77 would in a round band. None of these numbers for the holes counts as a value, since they rest on that soft vibration, and since in some directions their band turns back short of the energy at which its mass is fitted, which can make the conductivity mass several times too light.", "With so narrow a calculated gap, ε∞ and a light band's mass can be far off, and the polarons' values with them."]}, "run_times": {"this_property": ["r²SCAN DFPT Γ-point phonons, permittivity and Born charges with their ground state (44 atoms, 36 k-points, further k-points of its own for the field's response): 13 min on 16 vCPUs (Intel Xeon 6975P-C).", "r²SCAN DFPT Γ-point phonons with their ground state (44 atoms, 120 k-points): 15 min on 16 vCPUs (AMD EPYC 9R45).", "r²SCAN single point with band energies (44 atoms, 18 k-points, bands at 56 k-points): 2.9 min on 4 vCPUs (Intel Xeon Platinum 8488C).", "r²SCAN single point with band energies (44 atoms, 18 k-points, bands at 105 k-points): 75 s on 16 vCPUs (AMD EPYC).", "Together these used 8.0 vCPU-hours."]}}